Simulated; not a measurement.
{"formula": "La5Co2Sb", "space_group": "I4/mcm", "property": "Mössbauer parameters", "of": {"nucleus": "121Sb"}, "method": {"name": "r²SCAN", "program": "dft", "known_error": "In our tests its isomer shifts missed 16 measured ones by 0.5 mm/s on average, and its quadrupole couplings missed 83 measured ones of various elements, three of them Sb's, by 10% in the median."}, "notes": ["The parameters are for atoms at rest. Velocities are for the γ ray of 37.13 keV. The coupling is eQVzz, for the ground level's tabulated quadrupole moment Q of −543 mb (Stone, IAEA, INDC(NDS)-0833, 2021).", "The hyperfine field rests on the calculated magnetic order, leaves out its orbital and dipolar parts, and isn't given as a value. At Sb in Pd₂MnSb it was 15% too large (Phys. Rev. C 13, OSTI 7362589).", "The isomer shift is against InSb, from the density at the nucleus by a straight line that is fitted to the measured shifts of 16 sites. In our tests that line put InSb itself at +0.47 mm/s, and not at zero. How well it ranks similar crystals hasn't been tested.", "Spin–orbit coupling is left out, which can move the gradients at and beside Sb. In our tests it moved some heavy elements' by next to nothing, and Bi's in Bi₂Se₃ by over half.", "The gradients are those of the magnetic state, whose order, uneven filling of the orbitals or slight distortion can give a site a gradient or an asymmetry that the structure's symmetry forbids.", "Where the asymmetry is near 1, the signs and Vzz's axis say little.", "The remaining notes are on the crystal's structure and ground state.", "r²SCAN puts the magnetic metals Cr, Fe and Co too low in energy beside many of their compounds, so one that has been made can seem unstable, most of all where that element is among its competing phases.", "r²SCAN can give a metal moments that are too large, or that the real one lacks, and can choose the wrong order."], "caution": "The crystal's structure or ground state is in some doubt; see the notes after the results.", "values": {"sites": {"Sb": {"isomer_shift_mm_per_s": 1.41, "quadrupole_coupling_mm_per_s": 0.43, "Vzz_1e21_V_per_m2": -0.99, "asymmetry": 0.93, "Vzz_axis": "along c (towards a neighbouring La)", "contact_hyperfine_field_T": null}}}, "structure": {"cell": {"a": 8.123, "c": 13.862}, "sites": [["La", "4c", 0, 0, 0], ["La", "16l", 0.1591, 0.6591, 0.1318], ["Co", "8h", 0.3568, 0.8568, 0], ["Sb", "4a", 0, 0, 0.25]], "relaxed_in": "r²SCAN", "starting_structure": "a calculated one, made by putting other elements into a structure from the Materials Project or the Crystallography Open Database and relaxing it with the learned potential PET-OMat"}, "ground_state": {"method": "r²SCAN", "program": "dft", "energy_above_hull_meV_per_atom": 78, "magnetic_order": "antiferromagnetic"}, "notes_on_the_results": {"notes": ["At Sb the calculation gives a contact hyperfine field of zero.", "By Löwdin's projections, Sb's valence shell holds 1.53 s and 3.86 p electrons, of which the p orbital along the axis of Vzz holds 1.27 electrons, and the two across it 1.29 each on average. These counts move charge from anions to cations, so they compare only between sites with like neighbours, and to about 0.03 electron. In our tests an imbalance of under 0.2 electron followed the gradient poorly. In a few test crystals an s electron was worth about −19 mm/s of shift, and a p electron +1.", "The remaining notes are on the crystal's structure and ground state.", "In its magnetic order, a distortion strains the crystal by up to 0.2% and shifts atoms by up to 0.04 Å, which is averaged out in the structure that is given."]}, "run_times": {"this_property": ["r²SCAN single point with electric field gradients, 2 runs (32 atoms, spin-polarised): 1.8 min (60 k-points) and 3.6 min (128 k-points) on 16 vCPUs (AMD EPYC).", "r²SCAN single point (32 atoms, 108 k-points, spin-polarised): 3.1 min on 16 vCPUs (AMD EPYC).", "Together these used 2.3 vCPU-hours."]}}